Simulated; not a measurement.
{"fragment": "Ru(C2H5)Cp(CO)2", "formula": "RuC9H10O2", "covered_by": "C2H5*, 7 in the cell, or 4.1 a nm²", "abbreviations": {"Cp": "cyclopentadienyl, C5H5"}, "face": "Ru(10-15)", "about": "Part of a network of reactions for the thermal atomic layer deposition of Ru on itself. The slab was cut from the crystal at rev-vdW-DF2's lattice (a = 2.711, c = 4.276 Å), and is 7.2 Å thick, with its lowest 50% of atoms held. It has narrow (0001) terraces, between steps of both close-packed sorts. In rev-vdW-DF2's tests of this slab with Cl, CO and an adatom, a finer k-mesh than the energies' moved an energy of adsorption by up to 0.01 eV (0.6%), a wider cell (where the site was the same) by 0.01 eV (0.6%), and more held layers by 0.13 eV (7.0%), where the percentages are of those energies' mean size.", "method": "Plane-wave PAW DFT in our DFT code. rev-vdW-DF2 made the structures and vibrations, from starts that learned potentials proposed, and r²SCAN+rVV10, optB88-vdW and RPBE are single points on those structures. optB88-vdW is close kin to rev-vdW-DF2, so their agreement shows little. RPBE has no dispersion, so it binds large fragments too weakly, to the slab and to each other. A star marks what is adsorbed. Energies are electronic, with no zero-point energy unless they say so. PET-MAD ran with D3 dispersion. The slab is Ru100, with its lowest 50 atoms held, in a cell of 1.69 nm² by 30 Å, with a dipole correction. Its k-mesh is 2×2 shifted for structures and 2×2 shifted for energies, which are extrapolated from a Gaussian smearing of 0.2 eV. Each energy had a search for lower electronic states. rev-vdW-DF2's also tested for a magnet, and the other methods have spin only where it found one. In a bond or a structure the slab's atoms are marked (s) and the layer's (l), and z is from the slab's highest atom under the layer alone. Atoms count as bonded within 1.22 times the sum of their covalent radii plus 0.1 Å, and hollows of different stacking aren't told apart. Wavenumbers are with the slab held still, so by the reduced mass the stretch of a bond to one of its atoms is too low, by up to about half where that atom is much the lighter. The layer is held still too, so the stretch of a heavy atom's bond to one of its light atoms can be several times too low. The layer's copies are spectators, and whatever the equation names is added to them. Every structure has that same count, which stay whole on the slab but are arranged anew, and its energy is taken against the layer alone, as its own search arranged it, which needn't be the lowest way. What is added can squeeze the spectators into the rest of a small cell, which can cost more than on a wide face at this coverage. Only a metal atom that is added, bare or in a complex, may bond to spectators, and not if one of its ligands is their like. Any other bond to one counts as another species, and so as another step. Whether such a layer would form, or last at a process's temperature, isn't tested here.", "the_layer_alone_in_rev-vdW-DF2": {"copies_by_their_bonds": {"C to 2 Ru; H to 1 Ru": 5, "C to 1 Ru": 2}}, "known_errors": ["Against 9 binding energies of H, O and small molecules on Ru, Rh and Ir, derived from measurements, the mean absolute error was 0.33 eV (29% of the mean size) in rev-vdW-DF2, 0.49 (43%) in r²SCAN+rVV10, 0.33 (29%) in optB88-vdW and 0.29 (25%) in RPBE. In rev-vdW-DF2, all of them were too strong. RPBE's error is mostly that of NH₃ and two alkanes, which it binds too weakly or not at all. In rev-vdW-DF2, 7 differences between them of over 0.2 eV (0.61 on average) were 25% off, and 100% had the right sign. So rev-vdW-DF2 missed our pass mark (0.2 eV and 25%, with differences under 50% off and 85% right in sign). Trends between faces are barely tested. No measured case had a halogen, a precursor or a large ligand, or was on Mo or a compound.", "In all 26 whole reactions that were checked against tabulated enthalpies (of metal halides, carbonyls and RuO₄), all four methods put the way from the gaseous precursor to the film too far uphill, by a mean 1.6 to 1.9 eV a molecule (47% to 57% of the mean size). Their spread doesn't show this error, and how it's shared among the steps is unknown.", "That check is of clean faces. Among spectators only two values were checked, water's binding among O on Ru and CO's barrier to burning among O on Rh (with 0.44 of a layer, against the measured 0.5), and the mean absolute error was 0.18 eV (20% of the mean size) in rev-vdW-DF2, 0.33 (37%) in r²SCAN+rVV10, 0.18 (21%) in optB88-vdW and 0.27 (30%) in RPBE. These are too few for a pass.", "A lower arrangement may exist. A fragment that is no step's reactant has seldom had such a start.", "Of 161 random states and tops on covered faces, a search twice as long from another seed found one lower by over 0.1 eV for 29 (18%), by 1.12 eV at most, and only a higher one for 25. It found one for 1 of the 2 that had none.", "In 14 random cases with no spin in the narrower cells, VASP's r²SCAN+rVV10 gave the saddles' heights over their two ends within 0.008 eV of this program's on average (1.0% of their mean size), and 0.04 eV at worst."], "search": "The learned potential PET-MAD relaxed 56 starts, and then 64 changes to the lowest. The starts brought the free molecule down onto the layer or into a hole in it, or took its poses from the clean face, so a lower form may lie behind a barrier. Some were set aside, as it broke up (1 start). Another learned potential relaxed the lowest again. DFT relaxed 6 of the proposed structures. The given state is from one that was taken from the path of a step.", "reaction": "Ru(C2H5)Cp(CO)2(g) → Ru(C2H5)Cp(CO)2*", "its_energy_eV": {"covered": {"rev-vdW-DF2": -2.02, "r²SCAN+rVV10": -2.5, "optB88-vdW": -1.92, "RPBE": 1.05, "range": "3.55 eV, 190% of their mean size (0.58 eV without RPBE)", "signs": "differ, but only by RPBE's"}}, "in_rev-vdW-DF2": {"bonded": "Ru to 2 Ru; C to 1 Ru (×2); H to 1 Ru; C to 3 Ru; O to 1 Ru (×2)", "bonded_on_the_clean_face": "Ru to 4 Ru; C to 1 Ru (×4); O to 1 Ru (×2); C to 3 Ru", "bonds_to_the_slab_Å": {"Ru1–Ru(s)": [2.67, 2.71], "C2–Ru(s)": [2.34], "H4–Ru(s)": [1.8], "C19–Ru(s)": [2.16, 2.21, 2.24], "O20–Ru(s)": [2.25], "C21–Ru(s)": [1.94], "O22–Ru(s)": [2.25]}, "own_bonds_Å": {"Ru1–C2": 2.13, "C2–H4": 1.22, "C2–C5": 1.53, "Ru1–C9": 2.29, "Ru1–C11": 2.29, "C9–C11": 1.43, "Ru1–C13": 2.27, "C11–C13": 1.42, "Ru1–C15": 2.25, "C13–C15": 1.44, "Ru1–C17": 2.27, "C9–C17": 1.43, "C15–C17": 1.42, "Ru1–C19": 2.0, "C19–O20": 1.25, "Ru1–C21": 2.06, "C21–O22": 1.23}, "bader_charge_e": -0.98, "bader_charges_e": {"Ru1": 0.72, "C2": -0.27, "C5": 0.03, "C9": -0.1, "C11": -0.08, "C13": -0.11, "C15": -0.11, "C17": -0.09, "C19": 0.36, "O20": -1.09, "C21": 0.57, "O22": -1.15}, "work_function_eV": {"the_layer_alone": 4.06, "with_it": 3.75}, "wavenumbers_cm-1": "56 59 63 106 113 130 141 158 167 180 259 265 269 283 294 318 326 334 364 408 430 436 488 511 571 574 584 612 784 804 813 816 817 886 893 934 987 988 1001 1004 1044 1045 1073 1106 1242 1244 1335 1341 1343 1405 1410 1413 1420 1439 1494 1546 1708 2847 2898 2963 3007 3133 3137 3147 3151 3162", "to_the_nearest_spectators_Å": ["H6–H(l) 2.14", "H7–H(l) 2.19", "O20–H(l) 2.37"]}, "notes": ["Ru(C2H5)Cp(CO)2* is bound differently on the clean face (Ru to 4 Ru; C to 1 Ru (×4); O to 1 Ru (×2); C to 3 Ru), so the two faces' values are of unlike states."], "run_times": ["a search for a fragment's layers with the learned potential PET-MAD (219 atoms): 9,233 s on 16 vCPUs (Intel Xeon).", "anneals by molecular dynamics, and relaxations with a learned potential, and not DFT (149 atoms): 140 s on one shared H100.", "relaxations with a learned potential, and not DFT, 2 runs (149 to 171 atoms): 4 s each on one shared H100.", "rev-vdW-DF2 relaxation of a slab in our DFT code, 10 runs (149 to 171 atoms): 444 to 1,733 s each on 16 vCPUs (AMD EPYC, Intel Xeon).", "rev-vdW-DF2 single point on a slab in our DFT code, with a search for lower electronic states, 7 runs (149 to 171 atoms): 82 to 1,809 s each on 16 vCPUs (AMD EPYC, Intel Xeon).", "a search for a fragment's poses with the learned potential PET-MAD (122 atoms): 2,779 s on 16 vCPUs (AMD EPYC).", "a search for a fragment's poses among spectators with the learned potential PET-MAD (171 atoms): 3,021 s on 16 vCPUs (AMD EPYC).", "r²SCAN+rVV10 single point on a slab in our DFT code, with a search for lower electronic states, 4 runs (149 to 171 atoms): 348 to 568 s each on 16 vCPUs (AMD EPYC, Intel Xeon).", "optB88-vdW single point on a slab in our DFT code, with a search for lower electronic states, 4 runs (149 to 171 atoms): 88 to 296 s each on 16 vCPUs (AMD EPYC, Intel Xeon).", "RPBE single point on a slab in our DFT code, with a search for lower electronic states, 4 runs (149 to 171 atoms): 82 to 157 s each on 16 vCPUs (AMD EPYC, Intel Xeon).", "rev-vdW-DF2 force constants of an adsorbate by finite differences in our DFT code, 4 runs (171 atoms): 2,015 to 3,815 s each on 16 vCPUs (Intel Xeon).", "rev-vdW-DF2 relaxation with a molecule's height held in our DFT code, with the learned potential PET-MAD choosing the steps, 2 runs (171 atoms): 662 to 819 s each on 16 vCPUs (AMD EPYC)."]}